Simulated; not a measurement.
{"formula": "BaZrSe3", "space_group": "P6_3/mmc", "property": "Seebeck coefficient against doping and temperature", "of": {"carriers": "electrons"}, "method": {"name": "Boltzmann equation at a constant relaxation time, on HSE06's bands with spin–orbit coupling, as our own script fitted them to its levels and r²SCAN's", "program": "The DFT code and BoltzTraP2 26.3.1", "known_error": "In our tests on five undoped semimetals at 300 K, it had the wrong sign in two, and missed the measured coefficients by 8 to 79 μV/K, while it gave another, Fe₂VAl, a false gap of about 1 eV. In later tests with the DFT code on ScAs and WSi₂, whose bands overlap by over 1 eV, it had the right signs, and missed their small coefficients by up to 7 μV/K. In our tests on 16 doped crystals with gaps under 1 eV in r²SCAN, it missed 66 measured coefficients by 20 μV/K in the median, and nine in ten by under 70."}, "notes": ["BoltzTraP2 interpolated the bands from 107 k-points that symmetry leaves distinct, and misses further points near the edges by about 3 meV.", "Each mass is that of one parabolic band with as many electrons and the same conductivity or Seebeck coefficient. Those are of the electrons alone, and count the undoped crystal's own among them.", "The values without an axis are for grains of all orientations side by side.", "While one sign of carrier conducts, the coefficient depends on how the relaxation time changes with energy, and not on its length. The second set of values has scattering in proportion to the density of states, which in doped crystals missed measurements by more, nearly always falling short, and sometimes had the wrong sign.", "Doping only moves the Fermi level in the static crystal's bands, which is crude at 10²¹ per cm³. Phonon drag and polarons are left out, and whether the crystal can be so doped or so heated isn't calculated.", "The remaining notes are on the crystal's structure and ground state.", "A real form can lie above another if it is made at high pressure or temperature. DFT can also misrank two forms, as r²SCAN puts rutile above anatase, and hcp Co above bcc."], "caution": "Some of these results are doubtful; see the notes after them.", "structure": {"cell": {"a": 7.161, "c": 6.389}, "sites": [["Ba", "2c", "1/3", "2/3", 0.25], ["Zr", "2a", 0, 0, 0], ["Se", "6h", 0.8268, 0.6536, 0.25]], "relaxed_in": "r²SCAN+rVV10", "starting_structure": "a calculated one from the Materials Project"}, "values": {"net_doping_per_cm3": [1e+18, 1e+19, 1e+20, 1e+21], "seebeck_coefficient_microvolt_per_K": {"300 K": [-14, -111, -47, null], "600 K": [5, -48, -101, null], "900 K": [9, -14, -126, null]}, "seebeck_coefficient_with_scattering_by_density_of_states_microvolt_per_K": {"300 K": [-73, -70, 8, null], "600 K": [-72, -68, -6, null], "900 K": [-58, -56, -29, null]}, "seebeck_coefficient_by_axis_microvolt_per_K": {"a": {"300 K": [24, -98, -31, null], "600 K": [58, 3, -67, null], "900 K": [94, 73, -58, null]}, "c": {"300 K": [-171, -142, -65, null], "600 K": [-142, -164, -137, null], "900 K": [-160, -172, -189, null]}}, "conductivity_over_relaxation_time_1e18_per_ohm_m_s": {"300 K": [0.54, 1.2, 6.5, null], "600 K": [1.9, 2.1, 6.4, null], "900 K": [4.0, 4.1, 6.7, null]}, "conductivity_over_relaxation_time_by_axis_1e18_per_ohm_m_s": {"a": {"300 K": [0.65, 1.2, 5.2, null], "600 K": [2.1, 2.1, 4.9, null], "900 K": [4.0, 3.9, 4.9, null]}, "c": {"300 K": [0.31, 1.0, 9.2, null], "600 K": [1.5, 1.9, 9.4, null], "900 K": [4.0, 4.4, 10, null]}}, "undoped_seebeck_coefficient_microvolt_per_K": {"300 K": 24, "600 K": 12, "900 K": 12}, "undoped_seebeck_coefficient_with_scattering_by_density_of_states_microvolt_per_K": {"300 K": -64, "600 K": -72, "900 K": -58}, "undoped_seebeck_coefficient_by_axis_microvolt_per_K": {"a": {"300 K": 62, "600 K": 65, "900 K": 96}, "c": {"300 K": -159, "600 K": -138, "900 K": -158}}, "undoped_conductivity_over_relaxation_time_1e18_per_ohm_m_s": {"300 K": 0.53, "600 K": 1.9, "900 K": 4.0}, "undoped_conductivity_over_relaxation_time_by_axis_1e18_per_ohm_m_s": {"a": {"300 K": 0.65, "600 K": 2.1, "900 K": 4.0}, "c": {"300 K": 0.27, "600 K": 1.5, "900 K": 4.0}}, "undoped_carriers_of_each_sign_per_cm3": {"300 K": 2.5e+18, "600 K": 1.3e+19, "900 K": 3.5e+19}, "fermi_level_above_the_conduction_band_bottom_eV": {"300 K": [0.01, 0.06, 0.25, null], "600 K": [0.04, 0.07, 0.23, null], "900 K": [0.07, 0.09, 0.2, null]}, "conductivity_mass_in_electron_masses": {"300 K": [0.24, 0.26, 0.43, null], "600 K": [0.31, 0.32, 0.44, null], "900 K": [0.4, 0.41, 0.47, null]}, "seebeck_mass_in_electron_masses": {"300 K": [0.22, 0.23, 0.34, null], "600 K": [0.26, 0.26, 0.41, null], "900 K": [0.37, 0.38, 0.49, null]}, "highest_power_factor_over_relaxation_time_1e10_W_per_m_K2_s": {"300 K": 5.4, "600 K": 15, "900 K": 26}, "doping_at_that_power_factor_per_cm3": {"300 K": 5e+20, "600 K": 5e+20, "900 K": 5e+20}, "seebeck_coefficient_at_that_power_factor_microvolt_per_K": {"300 K": -45, "600 K": -78, "900 K": -102}, "with_a_coefficient_of_at_least_100_microvolt_per_K": {"highest_power_factor_over_relaxation_time_1e10_W_per_m_K2_s": {"300 K": 1.5, "600 K": 7.2}, "doping_at_that_power_factor_per_cm3": {"300 K": 1e+19, "600 K": 1e+20}, "seebeck_coefficient_at_that_power_factor_microvolt_per_K": {"300 K": -100, "600 K": -100}}, "gap_of_these_bands_eV": 0.02}, "ground_state": {"method": "r²SCAN+rVV10", "program": "dft", "energy_above_hull_meV_per_atom": 76, "magnetic_order": "none"}, "notes_on_the_results": {"notes": ["The bands are r²SCAN's, corrected by a fit to HSE06's own levels at 60 k-points. Near the edges the fit misses a point that is left out of it by about 20 meV, on average.", "The bands have a gap of 0.02 eV, against next to no gap or overlap in r²SCAN with spin–orbit coupling. A narrow gap or an overlap can change much with the method, and these results with it.", "Within 0.3 eV of their bottom, the conduction bands have minima at Γ (one valley). Near the valence band's top the fit misses one of HSE06's own levels by 42 meV.", "If the real crystal has a gap, even HSE06 may leave it too narrow or closed, since the structure was relaxed without one, which can move the bonds that set it.", "The undoped crystal's own electrons and holes change the coefficient by 10 μV/K or more up to 10¹⁹ per cm³ at 300 K, up to 10¹⁹ at 600 K and up to 10²⁰ at 900 K, and the second set's often at heavier doping and lower temperature too. Those values, of which some even have their sign reversed, hang on the gap, and on giving electrons and holes the same relaxation time.", "The undoped values hang on the gap, and the coefficient above all on the assumption that electrons and holes have the same relaxation time. At 300, 600 and 900 K the two sets disagree even in its sign, so the bands alone don't settle it.", "A null Seebeck coefficient at one doping is where the Fermi level would lie over 0.5 eV beyond the gap, which wasn't calculated.", "The highest power factor is sought among the dopings of 10¹⁷ to 10²¹ per cm³ that give the coefficient the carriers' own sign, and leave the Fermi level within 0.5 eV of the gap. At 300 and 600 K its coefficient is under 100 μV/K in size, so the carriers' own conduction of heat would leave a poor thermoelectric.", "The remaining notes are on the crystal's structure and ground state.", "The crystal lies 76 meV per atom above another structure of this formula, one from the Materials Project in space group Pnma.", "The ground state's bands, in r²SCAN+rVV10, touch or overlap only slightly, and that functional can close a real gap."]}, "run_times": {"this_property": ["r²SCAN single point, 3 runs (10 atoms): from 11 s (4×4×4 k-mesh) to 20 s (392 k-points) on 4 vCPUs (AMD EPYC), summing to 46 s.", "r²SCAN single point with band energies, 2 runs (10 atoms, 6×6×6 k-mesh): 12 s (bands at 93 k-points) and 14 s (bands at 224 k-points) on 16 vCPUs (AMD EPYC).", "r²SCAN single point with band energies, 2 runs (10 atoms, 6×6×6 k-mesh): 18 s (bands at 17 k-points) and 19 s (bands at 6 k-points) on 4 vCPUs (AMD EPYC).", "r²SCAN+SOC single point with band energies, 7 runs (10 atoms, 252 k-points): from 16 s (bands at 3 k-points) to 40 s (bands at 78 k-points) on 16 vCPUs (AMD EPYC), summing to 3.0 min.", "Gaussian-process model of a hybrid's correction to the bands, 5 runs: 2 s each on 4 vCPUs (AMD EPYC), summing to 10 s.", "HSE06+SOC single point with band energies, 8 runs (10 atoms, 3×3×3 k-mesh, light settings): from 3.4 min (bands at 6 k-points) to 8.2 min (bands at 9 k-points) on 32 vCPUs (AMD EPYC), summing to 39 min.", "BoltzTraP2, band interpolation and Boltzmann transport (10 atoms, 7 bands, 107 irreducible k-points): 5 s on 4 vCPUs (AMD EPYC).", "BoltzTraP2, band interpolation and search for valleys (10 atoms, 7 bands, 107 irreducible k-points): 4 s on 4 vCPUs (AMD EPYC).", "Together these used 22 vCPU-hours."]}}